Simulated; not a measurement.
{"formula": "NiPtGa", "space_group": "P6_3/mmc", "property": "plasma frequency and Fermi velocity", "method": {"name": "r²SCAN", "program": "The DFT code and BoltzTraP2 26.3.1", "known_error": "In our tests on 28 metals, its plasma frequencies missed the measured ones by 13% in the median and were mostly too high, most of all in the magnets Fe and FeSn, at 1.7 and 2.6 times the measured."}, "notes": ["BoltzTraP2 interpolated the bands from 468 irreducible k-points. The sums over the Fermi surface are at 300 K, without spin–orbit coupling. The plasma frequency is Drude's, unscreened. All electrons are taken to have one mean free path λ, which isn't calculated. Correlations that make electrons heavier are left out."], "caution": "The crystal's structure or ground state is in some doubt; see the notes after the results.", "values": {"plasma_frequency_eV": 4.84, "rms_fermi_velocity_1e5_m_per_s": 6.42, "resistivity_times_mean_free_path_1e-16_ohm_m2": 13.8, "lowest_plasma_frequency_eV": 3.14, "highest_plasma_frequency_eV": 5.5, "resistivity_times_mean_free_path_along_best_axis_1e-16_ohm_m2": 10.8, "resistivity_times_mean_free_path_along_worst_axis_1e-16_ohm_m2": 31.1}, "structure": {"cell": {"a": 4.1, "c": 5.418}, "sites": [["Ni", "2c", "1/3", "2/3", 0.25], ["Pt", "2a", 0, 0, 0], ["Ga", "2d", "1/3", "2/3", 0.75]], "relaxed_in": "r²SCAN", "starting_structure": "a calculated one from the Alexandria database"}, "ground_state": {"method": "r²SCAN", "program": "dft", "energy_above_hull_meV_per_atom": 29, "magnetic_order": "none"}, "notes_on_the_results": {"notes": ["The plasma frequency is 5.50 eV in the ab plane and 3.14 along c, with a root mean square of 4.84. On their own k-mesh, these sums have 0.29 states per eV and atom at the Fermi level.", "The resistivity times λ is 10.8 × 10⁻¹⁶ Ω m² in the ab plane and 31.1 along c, with a harmonic mean of 13.8.", "The remaining notes are on the crystal's structure and ground state.", "Another structure of this formula, one from OQMD in space group C2/m, lies 17 meV per atom below the crystal."]}, "run_times": {"this_property": ["r²SCAN single point with band energies, 4 runs (6 atoms, 800 k-points): from 20 s (bands at 80 k-points) to 28 s (bands at 320 k-points) on 4 vCPUs (Intel Xeon), summing to 97 s.", "r²SCAN single point with band energies (6 atoms, 800 k-points, bands at 468 k-points): 12 s on 16 vCPUs (Intel Xeon).", "BoltzTraP2, band interpolation and Boltzmann transport, 3 runs (6 atoms, 5 bands): from 7 s (80 irreducible k-points) to 11 s (468 irreducible k-points) on 4 vCPUs (AMD EPYC), summing to 29 s.", "Together these used 12 vCPU-minutes."]}}